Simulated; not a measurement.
{"defect": "interstitial F", "place": "2.0 Å from the electrode's outer plane at interface 1", "stack": "monoclinic HfO₂(001) between Ti₃AlC(001) electrodes", "series": ["Interstitial F, in a stack of monoclinic HfO₂(001) between Ti₃AlC(001) electrodes, by its depth", "Interstitials at interface 1, in a stack of monoclinic HfO₂(001) between Ti₃AlC(001) electrodes, by the element", "Interstitial F at the interface, for monoclinic HfO₂ between electrodes, by the electrode"], "model": "The clean cell has 276 atoms and an area of 132 Å², with sides of 11.5 and 11.6 Å. It repeats the electrode and the oxide with no vacuum, so it's a shorted capacitor with two interfaces, whose outer planes of metal are 18.8 Å apart. The electrode is 5 atomic planes of cubic antiperovskite Ti₃AlC(001), ending in its planes of Ti and Al, as a stand-in for TiAlC. It's strained by −1.7% and −3.0% in the plane, to fit the oxide, which has r²SCAN's lattice. The oxide has its exact formula, with no further oxygen for the electrode. From interface 1 to 2, its planes of 10 cations have 10, 20, 20, 20, 20, 20 and 10 O atoms before, between and after them. The learned potential PET-MAD annealed its faces from 2200 K, with springs that kept the electrode whole and the layers from mixing. r²SCAN took the lowest of 2 such stacks, tried 14 local disturbances on it (none of the last round lowered it by over 0.06 eV), and relaxed its atoms and period. It is one model, and a real interface has many structures.", "method": "Plane-wave PAW DFT, with waves that fade out about a cutoff of 510 eV and end at 561, a shifted 2×2×1 k-mesh and 0.2 eV of Gaussian smearing, extrapolated to none. The meta-GGA r²SCAN relaxed all the atoms. The screened hybrid HSE06, the meta-GGA LAK and the GGA PBEsol are single points on its structures. Each functional's last run had a search for lower electronic states, and a free spin unless a note says otherwise. A hybrid gives the oxide the widest gap of these, and is the least suited to the metal. The learned potential PET-MAD tried it in 14 voids of this region, and relaxed 29 more starts around the best. r²SCAN relaxed 5 of the resulting forms. Before r²SCAN's lowest form was chosen, another learned potential relaxed 64 distortions of the best so far, and r²SCAN relaxed 3 of the new forms that it gave. The lattice is the clean stack's. Every formation energy includes r²SCAN's step to a 4×4×1 mesh, which is −0.00 eV. The oxide's band edges are its bulk's in the same functional, lined up by the potential at its inner atoms. The cell is neutral, so any charge on the defect comes from the electrodes, whose Fermi level sets it. Every value is for this cell's 7.5 × 10¹³ defects per cm², with no correction to a lone defect. Inside the oxide that density favours smaller charges, lowers a positive defect's levels and raises a negative one's. No value has vibrations or temperature.", "known_errors": "Against 10 measured barriers for electrons, in stacks with stoichiometric interfaces, HSE06 was 1.34 eV off on average (42% of their size), mostly too low. That failed our check, as it did no better between like cases than predicting no change. Against 8 measured barriers for electrons, in stacks with oxidised interfaces, HSE06 was 0.80 eV off on average (25% of their size), mostly too low. That failed our check, as it did no better between like cases than predicting no change. A defect's shift of the barrier had the measured sign in 9 of 9 cases in HSE06, as a median over sites, though 7 of those medians were under 0.1 eV. No formation energy or size of a shift was checked. Where this model's barriers differ from a real gate's, a defect inside the oxide can take another charge there, and its energy differs by about its charge times that. In r²SCAN, doubling the cell's area (at one k-point) lowered the formation energies of charged defects inside the oxide by 0.07 to 0.21 eV in HfO₂ (four cases, averaging 3.5% of their mean size) and by 0.4 to 0.5 eV in SiO₂ (three, 23%). It moved two in amorphous Al₂O₃ by −0.1 and +0.7 eV, the second of which had rebuilt the small cell's glass, and two at an interface by up to 0.06 eV. A harder search, from other random starts, agreed within 0.02 eV in 22 of 23 sampled cases, and lowered one O vacancy in a glass by 1.4 eV (23%). Both used only PET-MAD. Further starts from another learned potential lowered 5 of 50 cases by over 0.1 eV, by a median of 0.4 eV (19%) and up to 4.8, and the method says whether this case had those. No search annealed, so a lower form can still be missed, above all in a glass.", "notes": ["In PBEsol the oxide's inner atoms hold a little charge at the Fermi level, in the tails of the electrode's states or in states of their own.", "With a free spin HSE06 makes a false magnet of this electrode (0.12 μB on its average atom), which its values here include.", "In HSE06 the spins of far atoms differ from the clean stack's, which adds noise to that energy."], "conventions": "A formation energy exchanges atoms with F₂ molecules. Edges and peaks count from the Fermi level, and the near atoms' places from the defect, with z rising through the oxide from interface 1 to 2. The barrier runs from the Fermi level to the oxide's conduction edge. The bands' shift fades towards a far electrode because the two are shorted. The barrier's shift follows that of the bands back to the nearer interface, and a positive one raises the electrode's effective work function. A peak is one in the density of Kohn–Sham states on the oxide's atoms near the defect, between −5 and +2.8 eV, and isn't a charge transition level. An orbital of both spins that lay wholly on those atoms would count as two states.", "formation_energy_eV": {"HSE06": -4.97, "LAK": -5.18, "r²SCAN": -5.15, "PBEsol": -4.8}, "electron_barrier_of_the_clean_interface_eV": {"HSE06": 0.82, "LAK": 0.69, "r²SCAN": 0.57, "PBEsol": 0.41}, "shift_of_that_barrier_eV": {"HSE06": 0.02, "LAK": 0.03, "r²SCAN": 0.02, "PBEsol": 0.02}, "agreement_of_the_functionals": {"formation_energy": "the same sign in all, with a spread of 0.38 eV, or 8% of its mean size", "shift_of_the_barrier": "within 0.02 eV of zero in some, with a spread of 0.01 eV"}, "relaxed_structure": {"r²SCAN": {"bonds_angstrom": {"F277": {"Al87": 2.0, "Hf111": 2.18, "Hf115": 2.33}}, "largest_move_of_a_host_atom_angstrom": {"within 5 Å": 0.18, "beyond": 0.08}, "near_atoms_angstrom": {"F277": [0.0, 0.0, 0.0], "Al87": [-0.39, -0.12, -1.96], "Hf111": [-0.06, 2.01, 0.84], "Hf115": [1.27, -1.58, 1.13], "O121": [-0.74, -1.87, 1.49], "O105": [2.48, -0.49, -0.05], "O126": [-1.51, 1.08, 2.02], "O135": [0.85, -0.26, 2.71], "O97": [-2.93, -0.63, -0.11], "Ti95": [2.62, -0.03, -1.94], "O100": [1.4, -3.11, -0.29], "O120": [1.65, 2.68, 1.47], "Ti81": [-0.42, 2.85, -1.95], "Hf141": [-1.15, -0.8, 3.27], "Hf107": [-2.46, -2.53, 0.65], "O101": [-0.71, 3.6, -0.1], "Hf112": [-3.43, 0.8, 1.16]}}}, "other_minima_without_the_electronic_search": {"r²SCAN": [{"eV_higher": 0.3, "bonded_to": "two Hf and one Ti"}, {"eV_higher": 0.41, "bonded_to": "two Hf and one Ti", "spin_in_the_oxide_muB": 0.1}, {"eV_higher": 0.57, "bonded_to": "two Hf and one Al", "spin_in_the_oxide_muB": 0.4}, {"eV_higher": 0.95, "bonded_to": "two Hf"}]}, "electrons": {"HSE06": {"oxide_edges_nearest_the_defect_in_the_clean_stack_eV": {"valence": -4.86, "conduction": 0.82}, "those_edges_as_the_layer_of_defects_shifts_them_eV": {"valence": -4.85, "conduction": 0.83}, "peaks_that_it_adds_in_that_gap": "none found", "bader_electrons_gained_by_the_electrode": -0.5, "bader_charges": {"F277": -0.93, "Al87": -0.47, "Hf111": 2.42, "Hf115": 2.76}, "their_changes_from_the_clean_stack": {"Al87": 0.5, "Hf111": 0.24, "Hf115": 0.07}, "spin_on_the_near_atoms_muB": 0.85, "shift_of_the_oxide's_bands_eV_by_distance_from_that_interface": {"4 Å": 0.01, "7 Å": 0.02, "10 Å": 0.02, "12 Å": 0.02, "15 Å": 0.01}}, "LAK": {"oxide_edges_nearest_the_defect_in_the_clean_stack_eV": {"valence": -4.11, "conduction": 0.69}, "those_edges_as_the_layer_of_defects_shifts_them_eV": {"valence": -4.1, "conduction": 0.7}, "peaks_that_it_adds_in_that_gap": "none found", "bader_electrons_gained_by_the_electrode": -0.55, "bader_charges": {"F277": -0.92, "Al87": -0.72, "Hf111": 2.39, "Hf115": 2.77}, "their_changes_from_the_clean_stack": {"Al87": 0.51, "Hf111": 0.2, "Hf115": 0.07}, "spin_on_the_near_atoms_muB": 0.82, "shift_of_the_oxide's_bands_eV_by_distance_from_that_interface": {"4 Å": 0.01, "7 Å": 0.02, "10 Å": 0.02, "12 Å": 0.02, "15 Å": 0.01}}, "r²SCAN": {"oxide_edges_nearest_the_defect_in_the_clean_stack_eV": {"valence": -4.02, "conduction": 0.57}, "those_edges_as_the_layer_of_defects_shifts_them_eV": {"valence": -4.01, "conduction": 0.58}, "peaks_that_it_adds_in_that_gap": "none found", "bader_electrons_gained_by_the_electrode": -0.52, "bader_charges": {"F277": -0.92, "Al87": -0.52, "Hf111": 2.35, "Hf115": 2.72}, "their_changes_from_the_clean_stack": {"Al87": 0.51, "Hf111": 0.22, "Hf115": 0.07}, "spin_on_the_near_atoms_muB": 0.79, "shift_of_the_oxide's_bands_eV_by_distance_from_that_interface": {"4 Å": 0.01, "7 Å": 0.02, "10 Å": 0.02, "12 Å": 0.02, "15 Å": 0.01}}, "PBEsol": {"oxide_edges_nearest_the_defect_in_the_clean_stack_eV": {"valence": -3.56, "conduction": 0.41}, "those_edges_as_the_layer_of_defects_shifts_them_eV": {"valence": -3.56, "conduction": 0.42}, "peaks_that_it_adds_in_that_gap": "none found", "bader_electrons_gained_by_the_electrode": -0.49, "bader_charges": {"F277": -0.91, "Al87": -0.3, "Hf111": 2.26, "Hf115": 2.6}, "their_changes_from_the_clean_stack": {"Al87": 0.5, "Hf111": 0.21, "Hf115": 0.08}, "spin_on_the_near_atoms_muB": 0.05, "shift_of_the_oxide's_bands_eV_by_distance_from_that_interface": {"4 Å": 0.01, "7 Å": 0.01, "10 Å": 0.01, "12 Å": 0.01, "15 Å": 0.0}}}, "run_times": ["survey of an interstitial's places with the learned potential PET-MAD (277 atoms): 144 s on 16 vCPUs (AMD EPYC).", "search of the defect's forms with the learned potential PET-MAD (277 atoms): 384 s on 16 vCPUs (AMD EPYC).", "relaxation with r²SCAN (276 atoms): 187 s on 16 vCPUs (AMD EPYC).", "single point with r²SCAN, 3 runs (276 to 277 atoms): 1,720 to 3,830 s each on 32 vCPUs (AMD EPYC, AMD EPYC 9755).", "relaxation with r²SCAN, 8 runs (276 to 277 atoms): 942 to 2,744 s each on 32 vCPUs (AMD EPYC, Intel Xeon).", "relaxation with r²SCAN (277 atoms): 63 s on one H100.", "relaxations with a learned potential, and not DFT (277 atoms): 16 s on one shared H100.", "single point with r²SCAN (276 atoms): 109 s on one H200.", "single point with r²SCAN (277 atoms): 95 s on one H100.", "single point with HSE06 (276 atoms): 821 s on one H200.", "single point with HSE06 (277 atoms): 911 s on one H100.", "single point with LAK (276 atoms): 1,757 s on 32 vCPUs (AMD EPYC).", "single point with LAK (277 atoms): 110 s on one H100.", "single point with PBEsol (276 atoms): 1,761 s on 32 vCPUs (AMD EPYC).", "single point with PBEsol (277 atoms): 96 s on one H100."]}